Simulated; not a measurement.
{"formula": "EuCoAs2", "space_group": "Cmcm", "property": "Bader charges", "method": {"name": "r²SCAN, with Bader's analysis of the density", "program": "our DFT code", "known_error": "In our tests on over 100 crystals, our DFT code's and VASP's mean charges of an element differed by 0.01 e in the median, and by about 0.3 e at most, in perchlorates, where our DFT code's match a calculation with all the electrons."}, "notes": ["Sites are numbered by element in the order of the structure's list, and are given only where an element's atoms differ by 0.05 e or more.", "A Bader charge is not an oxidation state: in a salt it's usually smaller, and in an alloy it also counts how the atoms share the space.", "Our own script averages the atoms' charges, and gives any maximum of the density on a bond between two like atoms of a non-metal or metalloid to those atoms.", "Electrons between the atoms, as in an electride, count as an atom's unless the density has a maximum there.", "The remaining notes are on the crystal's structure and ground state.", "r²SCAN puts Eu's filled 4f levels too high, which narrows the gap of a compound of divalent Eu or closes it, and its volume can be 5% too small. r²SCAN puts the magnetic metals Cr, Fe and Co too low in energy beside many of their compounds, so one that has been made can seem unstable, most of all where that element is among its competing phases.", "r²SCAN can give a metal moments that are too large, or that the real one lacks, and can choose the wrong order."], "caution": "The crystal's structure or ground state is in some doubt; see the notes after the results.", "structure": {"cell": {"a": 4.268, "b": 16.061, "c": 4.399}, "sites": [["Eu", "4c", 0, 0.1062, 0.25], ["Co", "4c", 0, 0.3122, 0.25], ["As", "4c", 0, 0.4537, 0.25], ["As", "4c", 0, 0.7477, 0.25]], "relaxed_in": "r²SCAN", "starting_structure": "a calculated one from the Alexandria database"}, "values": {"mean_charges_e": {"Eu": 1.4, "Co": -0.04, "As": -0.68}, "charges_of_unlike_sites_e": {"As1": -0.8, "As2": -0.55}, "mean_basin_volumes_Å3": {"Eu": 18.8, "Co": 12.8, "As": 21.9}}, "ground_state": {"method": "r²SCAN", "program": "our DFT code", "energy_above_hull_meV_per_atom": 22, "magnetic_order": "antiferromagnetic"}, "notes_on_the_results": {"notes": ["The remaining notes are on the crystal's structure and ground state.", "In its magnetic order, a distortion shifts atoms by up to 0.02 Å, which is averaged out in the structure that is given."]}, "run_times": {"this_property": ["Our DFT code, r²SCAN single point with Bader charges (16 atoms, 288 k-points, spin-polarised): 1.7 min on 16 vCPUs (Intel Xeon)."]}}